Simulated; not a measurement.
{"formula": "BaLaCuO2(BO3)", "space_group": "P4bm", "property": "lattice thermal conductivity", "of": {"temperature_K": 300}, "method": {"name": "the phonons' Boltzmann equation with three-phonon, four-phonon and isotope scattering but none by spins, and wave-like tunnelling between branches, on forces from r²SCAN", "program": "The DFT code, phono3py 4.13 and FourPhonon 1.3, with our own scripts for the force constants", "known_error": "In our test of r²SCAN near 300 K on 44 crystals that are bonded in three dimensions, it lay typically 13% above single crystals' measured values and 50% above polycrystals', and one in ten was off by a factor of 2. None of those was a metal or a magnet, or held hydrogen."}, "notes": ["The conductivity is a mean over directions, for the perfect lattice as it is at 0 K, whether or not that survives to this temperature.", "The force constants were fitted to the forces in 78 randomly displaced supercells, with Born charges found by perturbation theory with PBEsol+U, on the crystal as relaxed in that, with a U of 7 eV on Cu.", "The forces are those of the antiferromagnetic state that was calculated, at 0 K. Heat that the spins carry is left out, and so is their scattering of phonons. That scattering would lower the lattice's part, above all where the spins are disordered. In our test at 300 K, MnF₂, MnO and MnTe, and NiO and Fe₂O₃ with a U, came out at 0.7 to 1.4 times their measured conductivities, but Cr₂O₃ at 3.4 times.", "The strongest bonds set the cubic forces' share, which says little of a loosely held atom.", "The carriers' medians are weighted by the heat that each mode carries, and that of the free path needn't be the product of the other two. These medians follow whichever modes still carry the heat, so more scattering can raise them.", "The carriers' speed along a direction is only its part that way, and the figures that name no direction are of the mean.", "Branches are counted from the lowest at each wavevector.", "The phonons' mesh has 405 wavevectors, and a listed mode's share of the heat is that of all its equivalent wavevectors together. The modes nearest Γ also stand for the longer waves that the mesh misses, so their shares, and those of the lowest frequencies, depend on the mesh. The four-phonon rates are sampled at random, so the lifetime and share of a mode that is scattered mostly that way can be far off.", "Tunnelling between branches is in the conductivity, and is left out of the shares of the heat and of the medians.", "The grains' walls are taken to scatter every phonon. The values by axis within one grain have the bulk crystal's tunnelling.", "An element's sites are numbered in the order in which the structure lists them.", "The heat capacity and the diffusivity too are the vibrations' alone.", "Wavevectors q are in the reciprocal axes of the conventional cell.", "The remaining notes are on the crystal's structure and ground state.", "r²SCAN can choose the wrong magnetic order, or give one to a crystal that really has none."], "caution": "The crystal's structure or ground state is in some doubt; see the notes after the results.", "structure": {"cell": {"a": 5.564, "c": 7.543}, "sites": [["Ba", "2a", 0, 0, 0], ["La", "2a", 0, 0, 0.4951], ["Cu", "2b", 0.5, 0, 0.2656], ["B", "2b", 0.5, 0, 0.7666], ["O", "2b", 0.5, 0, 0.9502], ["O", "4c", 0.1541, 0.6541, 0.6791], ["O", "4c", 0.2519, 0.7519, 0.284]], "relaxed_in": "r²SCAN", "starting_structure": "a measured one from the Crystallography Open Database"}, "values": {"conductivity_W_per_m_K": 2.5, "conductivity_by_axis_W_per_m_K": {"a": 3.0, "b": 3.0, "c": 1.4}, "isotopically_pure_conductivity_W_per_m_K": 2.5, "conductivity_in_100_nm_grains_W_per_m_K": 2.0, "conductivity_by_axis_within_one_100_nm_grain_W_per_m_K": {"a": 2.4, "b": 2.4, "c": 1.1}, "frequency_below_which_heat_is_carried_in_100_nm_grains_cm-1": {"50%": 77, "90%": 368}, "percent_of_heat_by_the_lowest_three_branches_in_100_nm_grains": 49, "lattice_thermal_diffusivity_mm2_per_s": 1.0, "isochoric_heat_capacity_MJ_per_m3_K": 2.44, "heat_carriers": {"median_free_path_nm": 14, "median_speed_km_per_s": 2.6, "median_lifetime_ps": 5.9, "percent_of_heat_capacity_that_carries_half_the_heat": 0.84}, "heat_carriers_along_the_best_direction": {"median_speed_km_per_s": 2.1, "median_lifetime_ps": 3.9, "percent_of_heat_capacity_that_carries_half_the_heat": 0.69}, "heat_carriers_along_the_worst_direction": {"median_speed_km_per_s": 2.2, "median_lifetime_ps": 10, "percent_of_heat_capacity_that_carries_half_the_heat": 0.14}, "frequency_below_which_heat_is_carried_cm-1": {"50%": 53, "90%": 305}, "percent_of_heat_by_frequency_cm-1": {"0 to 50": 48, "50 to 100": 21, "100 to 150": 7, "150 to 200": 6, "200 to 250": 5, "250 to 300": 4, "300 to 350": 2, "350 to 400": 1, "400 to 450": 3, "over 450": 4}, "percent_of_heat_by_branch": {"1": 21, "2": 21, "3": 18, "4": 2, "5": 3, "6": 1, "7 to 54": 33}, "modes_that_carry_the_most_heat": [{"branch": 3, "at": "q = (1/9, 0, 0)", "equivalent_wavevectors": 4, "frequency_cm-1": 41, "speed_km_per_s": 6.0, "lifetime_ps": 23, "percent_of_heat": 10.8}, {"branch": 1, "at": "q = (1/9, 0, 0)", "equivalent_wavevectors": 4, "frequency_cm-1": 18, "speed_km_per_s": 2.7, "lifetime_ps": 50, "percent_of_heat": 4.6}, {"branch": 2, "at": "q = (1/9, 0, 1/5)", "equivalent_wavevectors": 8, "frequency_cm-1": 36, "speed_km_per_s": 3.0, "lifetime_ps": 15, "percent_of_heat": 3.9}, {"branch": 2, "at": "q = (1/9, 0, 0)", "equivalent_wavevectors": 4, "frequency_cm-1": 22, "speed_km_per_s": 3.2, "lifetime_ps": 25, "percent_of_heat": 3.4}, {"branch": 3, "at": "q = (0, 0, 1/5)", "equivalent_wavevectors": 2, "frequency_cm-1": 46, "speed_km_per_s": 5.0, "lifetime_ps": 14, "percent_of_heat": 3.3}, {"branch": 2, "at": "q = (1/9, 1/9, 0)", "equivalent_wavevectors": 4, "frequency_cm-1": 33, "speed_km_per_s": 3.3, "lifetime_ps": 23, "percent_of_heat": 3.0}, {"branch": 1, "at": "q = (1/9, 0, 1/5)", "equivalent_wavevectors": 8, "frequency_cm-1": 32, "speed_km_per_s": 2.8, "lifetime_ps": 12, "percent_of_heat": 2.6}, {"branch": 1, "at": "q = (1/9, 1/9, 0)", "equivalent_wavevectors": 4, "frequency_cm-1": 25, "speed_km_per_s": 2.6, "lifetime_ps": 24, "percent_of_heat": 2.0}], "heat_capacity_weighted_anharmonic_linewidth_percent_of_frequency": 3.8, "cubic_forces_at_classical_thermal_displacements_percent_of_harmonic": 15, "four_phonon_percent_of_heat_carrying_phonons_scattering": 20, "tunnelling_percent_of_conductivity": 15}, "ground_state": {"method": "r²SCAN", "program": "dft", "energy_above_hull_meV_per_atom": 0, "magnetic_order": "antiferromagnetic"}, "notes_on_the_results": {"notes": ["The conductivity would be 35% higher without four-phonon scattering, and unchanged in the relaxation-time approximation.", "Our own correction for the longest sound waves, which phono3py's mesh samples poorly, gives 13% of the conductivity.", "Tunnelling isn't calculated again for the mean values without four-phonon scattering, with one isotope of each element and in grains, but is held at 0.36 W/(m K).", "By the fitted force constants, the lowest optical mode at Γ is 69 cm⁻¹, moving the atoms mostly along c, with 78% of its kinetic energy on Ba and 21% on La; and the lowest mode of the waves that double the cell, at Z, is 44 cm⁻¹, moving the atoms mostly perpendicular to c, with 36% of its kinetic energy on La, 27% on O (19% on O2), 21% on Ba and 14% on Cu.", "A separate calculation of its harmonic spectrum, by frozen waves, found no imaginary mode at its own wavevectors.", "The remaining notes are on the crystal's structure and ground state.", "Without a U, the gap in r²SCAN of a compound with moments on an open d shell can be several times too narrow."]}, "run_times": {"this_property": ["Drawing of randomly displaced supercells: 2 s on 4 vCPUs (AMD EPYC).", "r²SCAN single point, 82 runs (spin-polarised): from 19 s (54 atoms, 9 k-points) to 1.7 min (90 atoms, 18 k-points) on 16 vCPUs (AMD EPYC), summing to 56 min.", "PBEsol+U single point, 4 runs (18 atoms, 36 k-points, spin-polarised): from 14 s (light settings) to 22 s on 4 vCPUs (AMD EPYC), summing to 68 s.", "PBEsol+U single point, 2 runs (18 atoms, spin-polarised): 20 s (245 k-points) and 26 s (256 k-points) on 16 vCPUs (AMD EPYC).", "PBEsol+U search for the lowest filling of the orbitals, 2 runs (18 atoms, 18 k-points, spin-polarised, light settings): 13 to 17 s each on 4 vCPUs (AMD EPYC).", "PBEsol+U relaxation (18 atoms, 72 k-points, spin-polarised, 8 steps): 26 s on 16 vCPUs (AMD EPYC).", "PBEsol+U single point with band energies, 2 runs (18 atoms, 245 k-points, spin-polarised): 27 s (bands at 31 k-points) and 37 s (bands at 121 k-points) on 16 vCPUs (AMD EPYC).", "PBEsol+U DFPT permittivity and Born charges with their ground state (18 atoms, 96 k-points, 384-point k-mesh for the field's response in a reduced basis, spin-polarised): 4.7 min on 16 vCPUs (AMD EPYC).", "phono3py and FourPhonon, phonon Boltzmann transport with three-phonon scattering and randomly sampled four-phonon processes, after a fit of force constants to given forces (18 atoms, 405 three-phonon q-points): 3.0 min on 16 vCPUs (AMD EPYC).", "Together these used 18 vCPU-hours."]}}